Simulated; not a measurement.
{"formula": "FrMoF6", "space_group": "Immm", "property": "refractive index and optical absorption", "method": {"name": "r²SCAN+U by independent particles, moved to HSE06's gap, without excitons, local fields, phonons or spin–orbit coupling", "program": "dft", "known_error": "We have no test on magnets, and in our tests on 54 other crystals with direct gaps over 1.2 eV, it missed the refractive index measured below the gap by 3% on average."}, "notes": ["In a magnet one shift for all transitions is crude, and those within an ion's own shell, which colour many such crystals, are missing.", "Spin–orbit coupling, which is left out, may change the gap and this spectrum.", "The onsets share the error of HSE06's gap. In our one test on a magnet of a 4d or 5d metal HSE06's gap was about 2 eV wider than the measured one, and in 44 magnetic insulators of 3d metals it missed by 0.7 eV on average.", "Coordinates of k are in the reciprocal axes of the conventional cell.", "The remaining notes are on the crystal's structure and ground state.", "Nearly all the compounds of Fr from which the hull is built are copies of like elements' compounds, so a missing competing phase is likelier than usual.", "The gap in r²SCAN+U may be too narrow, but a U on Mo or W can also open a gap in a crystal that is really a metal.", "r²SCAN+U can choose the wrong magnetic order, or give one to a crystal that really has none.", "A U can give moments to a compound with one d electron that really has none, as it does the metal SrVO₃, and VO₂, whose ions really pair.", "With a U, an order of the d orbitals can distort a crystal far more than it really does."], "caution": "The crystal's structure or ground state is in some doubt; see the notes after the results.", "structure": {"cell": {"a": 6.976, "b": 7.155, "c": 9.93}, "sites": [["Fr", "2a", 0, 0, 0], ["Mo", "2c", 0.5, 0.5, 0], ["F", "4i", 0, 0, 0.3078], ["F", "8n", 0.314, 0.3096, 0]], "relaxed_in": "r²SCAN+U (U = 2.7 eV on Mo)", "starting_structure": "a guess, made by putting other elements into another crystal's structure, with its cell estimated from like compounds, by learned potentials and a fit to DFT's volumes"}, "values": {"refractive_index_at_long_wavelengths": 1.39, "electronic_permittivity": 1.94, "refractive_index_at_589_nm": 1.41, "refractive_index_at_589_nm_by_polarisation": {"along a": 1.41, "along b": 1.41, "along c": 1.4}, "birefringence_at_long_wavelengths": 0.009, "birefringence_at_589_nm": 0.008, "abbe_number": null, "onset_of_direct_absorption_at_1_per_μm_eV": 5.68, "onset_above_band_gap_eV": 3.42, "onset_of_direct_absorption_at_10_per_μm_eV": 5.8, "direct_absorption_at_589_nm_per_μm": 0, "efficiency_of_an_ideal_solar_cell_0.5_μm_thick_by_direct_absorption_percent": 0.2}, "ground_state": {"method": "r²SCAN+U", "program": "dft", "energy_above_hull_meV_per_atom": 0, "magnetic_order": "ferromagnetic", "kind_of_order_is_decided_in_this_method": false}, "notes_on_the_results": {"notes": ["Every transition is moved up by 0.55 eV, which makes the least direct gap 2.26 eV, as in HSE06. That is also its band gap.", "The transition across r²SCAN+U's least direct gap, at the zone-boundary point k = (0, 0, 1), is forbidden or nearly so: its Kane energy 2|p|²/m is under 0.01 eV. No transition at that point up to 3.0 eV higher has a mean Kane energy of 1 eV.", "Direct absorption that is under 1 per μm, but can still matter in a thick piece, begins at the least direct gap of 2.26 eV.", "Some polarisation reaches 1 per μm at 5.66 eV, and at 5.80 eV all of them do, a spread of 0.13 eV. By axis, it is first reached at 5.80 eV along a, 5.66 eV along b and 5.74 eV along c.", "Up to 9 eV, the mean ε₂, smoothed by 0.1 eV, has 5 peaks, of which the lowest in energy and the most prominent are 1.8 at 6.2 eV, 2.1 at 6.7 eV, 1.2 at 7.3 eV and 0.45 at 7.7 eV.", "The mean index rises by 0.0107 from 656 to 486 nm, for an Abbe number of 38.1, which doesn't count, since the crystal absorbs at or near those wavelengths.", "Sunlight (AM1.5G) offers 9.6 mA/cm² above the band gap of 2.26 eV, of which a film 500 nm thick on a mirror, with no reflection at its front, absorbs 0.1. With only the radiative loss of a perfect absorber with that gap, a film's efficiency would be 0.2%.", "The remaining notes are on the crystal's structure and ground state.", "The crystal's relaxation began in space group Fm-3m with 8 atoms in the primitive cell, and didn't keep that symmetry.", "The magnetic order is undecided, since the lowest states are too close to rank with confidence."]}, "run_times": {"this_property": ["HSE06 single point with band energies (8 atoms, 3×3×3 k-mesh, bands at 6 k-points, spin-polarised): 19 s on 16 vCPUs (AMD EPYC).", "r²SCAN+U single point with independent-particle optics, 2 runs (8 atoms, 192 k-points, spin-polarised): 52 s (1 k-point for the optics, 21 empty bands) and 15 min (49 empty bands, k·p interpolation between the k-points) on 4 vCPUs (AMD EPYC).", "Together these used 68 vCPU-minutes."]}}